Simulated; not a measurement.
{"material": "amorphous P₀.₈Si₀.₂O₂.₀₆N₀.₂₃ on GaN", "family": "amorphous insulators on GaN and silicon carbide", "design": {"channel": "GaN", "host": "P", "guest": "Si", "share": 0.2, "nitrogen": 0.1}, "what": "one cell of amorphous P₀.₈Si₀.₂O₂.₀₆N₀.₂₃", "formula": "N8O72P28Si7", "method": "Quenched from the melt with the learned potential PET-MAD, which also gave the vibrations, and relaxed with its cell in r²SCAN (our DFT code). The gap with vibrations is from one snapshot, so its difference from the gap at rest is noisy. A gap is at Γ. It passes over one filled level for every 20 anions, and up to as many empty ones that are spread over fewer than ten atoms. The optical permittivity is from r²SCAN in VASP.", "check_against_measurements": {"summary": "Barriers for holes were compared with 18 photoemission values from three groups, mostly of simple oxides on GaN. A change of insulator within one group's values was 0.63 eV off, against 1.03 eV for predicting no change, but among the metal oxides alone it was hardly better than predicting no change. Barriers for electrons failed the same check (1.6 eV off, no better than no change), and oxynitrides, the interface's own dipole and the other properties are unchecked.", "properties": {"barrier for holes": {"bar": "missed, with an error in a change of 0.63 eV, where 0.5 was allowed and predicting no change gives 1.03", "least_change_taken_as_resolved": "0.65 eV"}}, "failed": {"barrier for electrons": "an error in a change of 1.63 eV, against a bar of 0.50 and 1.60 for predicting no change"}}, "known_limit": "Against 12 measured cases on GaN and SiC, ten of this method's conduction edges were within about 0.8 eV, as often high as low. MgO's was about 3 eV too low, and that of an oxide of Al and Ti 1.5 eV too high. So a change in the barrier for electrons between insulators was no better than predicting none.", "caveats": ["By our own rule, a cell is partly crystallised if its cations' strongest Bragg peak is over half a perfect crystal's. Glassy ones have 0.15 to 0.4 of it, and some lie between.", "The hybrid's gaps of these glasses can miss those of real films by about 2 eV either way. Silica's is 9.9 eV against a measured 8.9 (Afanas'ev and Stesmans, 2000), and MgO's barriers on GaN are 2.3 eV for holes and 0.1 for electrons, against a measured 1.2 and 2.8 (Supardan and colleagues, 2019)."], "quench_ps": 14.1, "partly_crystallised": false, "density_g_cm3": 2.148, "optical_permittivity_zz": 2.193, "gap_ev": {"r2scan": 4.479, "hse06": 5.603, "dielectric_dependent_pbe0": 8.492, "dielectric_dependent_pbe0_with_vibrations": 8.234}, "cations": {"P": {"anions_around": 4.0, "median_bond_angstrom": 1.572}, "Si": {"anions_around": 4.0, "median_bond_angstrom": 1.638}}, "largest_force_left_ev_angstrom": 0.048, "structure_from_learned_potential": {"lattice_angstrom": [[12.311, 0.0, 0.0], [0.0, 12.311, 0.0], [0.0, 0.0, 12.311]], "sites_fractional": [["O", 0.6188, 0.3206, 0.6708], ["P", 0.7915, 0.6653, 0.865], ["P", 0.2581, 0.4735, 0.9189], ["P", 0.2688, 0.4323, 0.3017], ["P", 0.7824, 0.1161, 0.86], ["O", 0.3076, 0.3149, 0.3101], ["O", 0.3586, 0.5193, 0.318], ["O", 0.3735, 0.4097, 0.9298], ["P", 0.1737, 0.5283, 0.7192], ["O", 0.5582, 0.0996, 0.1105], ["O", 0.5164, 0.0264, 0.4733], ["O", 0.9874, 0.806, 0.0051], ["P", 0.3117, 0.696, 0.6034], ["O", 0.8601, 0.583, 0.7904], ["O", 0.3654, 0.9729, 0.3602], ["O", 0.379, 0.1654, 0.1995], ["O", 0.3207, 0.0421, 0.5521], ["O", 0.3114, 0.8936, 0.1756], ["O", 0.2022, 0.4516, 0.1998], ["P", 0.9642, 0.0543, 0.7214], ["O", 0.8077, 0.8058, 0.1125], ["Si", 0.3802, 0.9722, 0.9299], ["P", 0.6772, 0.3991, 0.0539], ["P", 0.6129, 0.6734, 0.3498], ["O", 0.8212, 0.7814, 0.8237], ["O", 0.0452, 0.8384, 0.4786], ["O", 0.6887, 0.2903, 0.119], ["N", 0.2285, 0.447, 0.7952], ["O", 0.2591, 0.5863, 0.9552], ["P", 0.4411, 0.3696, 0.0295], ["O", 0.7389, 0.157, 0.2736], ["Si", 0.7469, 0.826, 0.4967], ["P", 0.056, 0.9957, 0.2302], ["O", 0.2404, 0.6384, 0.6975], ["O", 0.4646, 0.4476, 0.4837], ["O", 0.9683, 0.6735, 0.1474], ["N", 0.5731, 0.9478, 0.6678], ["Si", 0.8729, 0.8224, 0.7041], ["O", 0.4064, 0.4108, 0.1345], ["O", 0.3598, 0.697, 0.1272], ["O", 0.0089, 0.5499, 0.3091], ["P", 0.8917, 0.7389, 0.0666], ["O", 0.8641, 0.6547, 0.9762], ["P", 0.9488, 0.6009, 0.6983], ["P", 0.4197, 0.5455, 0.4371], ["N", 0.6638, 0.1297, 0.5857], ["O", 0.0787, 0.2805, 0.1344], ["O", 0.078, 0.96, 0.1057], ["N", 0.314, 0.6015, 0.5037], ["P", 0.9961, 0.2371, 0.2239], ["P", 0.1499, 0.7744, 0.4543], ["O", 0.6694, 0.728, 0.447], ["O", 0.0973, 0.0332, 0.7644], ["O", 0.8841, 0.264, 0.1703], ["O", 0.6873, 0.9419, 0.4905], ["O", 0.7082, 0.0124, 0.8362], ["P", 0.6457, 0.2069, 0.6892], ["O", 0.154, 0.4833, 0.6019], ["O", 0.4326, 0.2421, 0.017], ["O", 0.6758, 0.5579, 0.3419], ["O", 0.0052, 0.108, 0.2072], ["O", 0.1126, 0.6511, 0.4619], ["O", 0.9723, 0.1499, 0.6532], ["N", 0.7589, 0.3712, 0.2981], ["O", 0.0598, 0.5658, 0.7623], ["O", 0.1912, 0.4479, 0.3994], ["O", 0.7719, 0.1608, 0.9686], ["O", 0.3878, 0.1668, 0.4035], ["P", 0.9573, 0.5579, 0.2041], ["P", 0.952, 0.9118, 0.409], ["P", 0.6127, 0.0144, 0.5675], ["N", 0.925, 0.9398, 0.6884], ["O", 0.9315, 0.5394, 0.5997], ["O", 0.7796, 0.7885, 0.6164], ["O", 0.2239, 0.7835, 0.5621], ["O", 0.4961, 0.6406, 0.4029], ["O", 0.4956, 0.9698, 0.8751], ["P", 0.3133, 0.7983, 0.092], ["Si", 0.2651, 0.9149, 0.2989], ["P", 0.0943, 0.8649, 0.027], ["O", 0.3701, 0.0583, 0.0312], ["O", 0.9672, 0.7249, 0.6891], ["O", 0.1726, 0.0132, 0.2759], ["O", 0.6788, 0.6378, 0.8803], ["O", 0.415, 0.7392, 0.637], ["O", 0.7661, 0.4332, 0.9855], ["N", 0.214, 0.8038, 0.352], ["O", 0.9415, 0.0176, 0.4591], ["O", 0.8291, 0.5497, 0.2031], ["O", 0.7567, 0.1968, 0.763], ["O", 0.0203, 0.2756, 0.3324], ["O", 0.179, 0.7837, 0.0697], ["P", 0.7286, 0.4825, 0.2539], ["P", 0.4488, 0.1367, 0.0911], ["P", 0.3938, 0.0477, 0.4603], ["Si", 0.5827, 0.0141, 0.7848], ["O", 0.1778, 0.401, 0.9931], ["O", 0.9047, 0.0789, 0.8381], ["O", 0.5623, 0.3938, 0.9951], ["O", 0.1265, 0.9104, 0.9179], ["N", 0.9887, 0.9056, 0.2834], ["O", 0.6502, 0.4851, 0.1525], ["O", 0.5614, 0.1461, 0.7705], ["P", 0.4153, 0.236, 0.302], ["P", 0.7613, 0.2618, 0.2263], ["O", 0.283, 0.0042, 0.8442], ["O", 0.5183, 0.2911, 0.2956], ["P", 0.1612, 0.0348, 0.8696], ["O", 0.8539, 0.8298, 0.4173], ["Si", 0.1847, 0.5441, 0.4886], ["Si", 0.1158, 0.4033, 0.1076], ["O", 0.1454, 0.1176, 0.9521], ["O", 0.0075, 0.481, 0.1144], ["O", 0.6007, 0.7302, 0.248], ["O", 0.3516, 0.8529, 0.9847]]}, "structure_after_r2scan": {"lattice_angstrom": [[11.8, 0.269, -0.016], [0.269, 12.182, 0.144], [-0.016, 0.144, 12.529]], "sites_fractional": [["O", 0.5736, 0.3325, 0.6867], ["P", 0.7799, 0.6744, 0.8575], ["P", 0.2552, 0.4708, 0.9174], ["P", 0.2719, 0.4291, 0.3052], ["P", 0.7826, 0.1381, 0.8495], ["O", 0.3099, 0.3085, 0.3092], ["O", 0.3632, 0.5138, 0.3241], ["O", 0.3828, 0.4194, 0.9388], ["P", 0.1678, 0.5084, 0.7196], ["O", 0.5748, 0.0965, 0.1174], ["O", 0.4978, 0.0173, 0.4893], ["O", 0.9741, 0.83, 0.0016], ["P", 0.3098, 0.6777, 0.6086], ["O", 0.8405, 0.5871, 0.7801], ["O", 0.3808, 0.9396, 0.3552], ["O", 0.379, 0.1594, 0.1938], ["O", 0.2823, 0.004, 0.5255], ["O", 0.3202, 0.8652, 0.1741], ["O", 0.2072, 0.457, 0.2027], ["P", 0.9703, 0.0625, 0.7154], ["O", 0.7828, 0.8004, 0.0929], ["Si", 0.3932, 0.9661, 0.9339], ["P", 0.6877, 0.4024, 0.0709], ["P", 0.5966, 0.6986, 0.3527], ["O", 0.8021, 0.7894, 0.8083], ["O", 0.0398, 0.8312, 0.4691], ["O", 0.6977, 0.2956, 0.1435], ["N", 0.2303, 0.4299, 0.7996], ["O", 0.2385, 0.5876, 0.9385], ["P", 0.4499, 0.365, 0.0345], ["O", 0.7576, 0.1718, 0.3066], ["Si", 0.7427, 0.842, 0.4902], ["P", 0.0629, 0.9906, 0.226], ["O", 0.2261, 0.6226, 0.6939], ["O", 0.5024, 0.4512, 0.4735], ["O", 0.9682, 0.6812, 0.1291], ["N", 0.5887, 0.9507, 0.6737], ["Si", 0.876, 0.8287, 0.7003], ["O", 0.4165, 0.3964, 0.1416], ["O", 0.3601, 0.6711, 0.1063], ["O", 0.0209, 0.5723, 0.2986], ["P", 0.8828, 0.7462, 0.0501], ["O", 0.8732, 0.6657, 0.9557], ["P", 0.9378, 0.5991, 0.6937], ["P", 0.4289, 0.5424, 0.4383], ["N", 0.627, 0.151, 0.5822], ["O", 0.0956, 0.2799, 0.1476], ["O", 0.0841, 0.9678, 0.1011], ["N", 0.3175, 0.5805, 0.5134], ["P", 0.0161, 0.2368, 0.2402], ["P", 0.1489, 0.7597, 0.4532], ["O", 0.6527, 0.7509, 0.4493], ["O", 0.1086, 0.0541, 0.7603], ["O", 0.8982, 0.2812, 0.1982], ["O", 0.6907, 0.9658, 0.4924], ["O", 0.7204, 0.0255, 0.8412], ["P", 0.6159, 0.2187, 0.6902], ["O", 0.1543, 0.4609, 0.6053], ["O", 0.4402, 0.2377, 0.0153], ["O", 0.6715, 0.5855, 0.3381], ["O", 0.013, 0.1093, 0.2141], ["O", 0.1073, 0.6388, 0.4722], ["O", 0.9678, 0.1471, 0.6324], ["N", 0.76, 0.3916, 0.3138], ["O", 0.0455, 0.5417, 0.7582], ["O", 0.1904, 0.4402, 0.4012], ["O", 0.7697, 0.192, 0.9515], ["O", 0.3578, 0.1383, 0.39], ["P", 0.9608, 0.5713, 0.1982], ["P", 0.9484, 0.9098, 0.3939], ["P", 0.6054, 0.0265, 0.5732], ["N", 0.9394, 0.941, 0.7044], ["O", 0.9172, 0.549, 0.5924], ["O", 0.7919, 0.8002, 0.6028], ["O", 0.224, 0.7713, 0.5595], ["O", 0.4819, 0.6541, 0.4052], ["O", 0.5137, 0.9586, 0.8812], ["P", 0.3165, 0.7812, 0.0829], ["Si", 0.2749, 0.8862, 0.2957], ["P", 0.091, 0.8749, 0.02], ["O", 0.3837, 0.0494, 0.0346], ["O", 0.9705, 0.7209, 0.6961], ["O", 0.1838, 0.995, 0.2727], ["O", 0.6667, 0.6497, 0.8898], ["O", 0.4155, 0.7152, 0.6484], ["O", 0.7846, 0.4376, 0.0114], ["N", 0.2177, 0.7786, 0.3513], ["O", 0.9386, 0.0172, 0.4409], ["O", 0.8281, 0.5662, 0.2063], ["O", 0.7429, 0.2075, 0.7473], ["O", 0.0545, 0.2622, 0.3461], ["O", 0.1758, 0.7831, 0.0584], ["P", 0.7263, 0.5016, 0.2595], ["P", 0.4593, 0.131, 0.0925], ["P", 0.3752, 0.0208, 0.4524], ["Si", 0.592, 0.0144, 0.7888], ["O", 0.1839, 0.3979, 0.9998], ["O", 0.9121, 0.1051, 0.8266], ["O", 0.576, 0.3901, 0.0034], ["O", 0.124, 0.9239, 0.9134], ["N", 0.9893, 0.8999, 0.2714], ["O", 0.6457, 0.4947, 0.1593], ["O", 0.5474, 0.1448, 0.7759], ["P", 0.4113, 0.2138, 0.3039], ["P", 0.7715, 0.2766, 0.2538], ["O", 0.2947, 0.0078, 0.8476], ["O", 0.5235, 0.2528, 0.3164], ["P", 0.1678, 0.0467, 0.8679], ["O", 0.843, 0.8355, 0.4001], ["Si", 0.1839, 0.5276, 0.4956], ["Si", 0.1225, 0.4043, 0.1129], ["O", 0.1511, 0.1295, 0.9484], ["O", 0.0066, 0.4829, 0.1174], ["O", 0.5742, 0.7626, 0.256], ["O", 0.3584, 0.846, 0.9833]]}, "run_times": ["r²SCAN and HSE06 on the channel's crystal in our DFT code (4 atoms): 11 s on 16 vCPUs (Intel Xeon).", "melt, quench and vibrations of the glass with PET-MAD, 6 runs (115 atoms): 2,274 to 3,278 s each on 4 vCPUs (AMD EPYC).", "r²SCAN relaxation of the glass in our DFT code, 4 runs (115 atoms): 435 to 1,840 s each on 16 vCPUs (Intel Xeon).", "levels of the glass in our DFT code, once with HSE06 and twice with dielectric-dependent PBE0, 4 runs (115 atoms): 357 to 500 s each on 16 vCPUs (Intel Xeon).", "r²SCAN relaxation of the glass in our DFT code, with no result, 2 runs: 2,215 to 2,988 s each on 16 vCPUs (Intel Xeon).", "melt and quench of the insulator on the channel with PET-MAD, 10 runs (295 atoms): 1,268 to 2,234 s each on 16 vCPUs (AMD EPYC).", "r²SCAN relaxation of the stack in our DFT code, 10 runs (385 atoms): 686 to 2,005 s each on 16 vCPUs (Intel Xeon)."]}